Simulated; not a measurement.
{"material": "amorphous SiO₂/largely crystalline HfO₂ with an oxide layer of 75% Ti and 25% Yb", "family": "dipole layers between amorphous silica and largely crystalline hafnia", "design": {"dopant": "Ti", "codopant": "Yb", "share": 25}, "added_cations_1e14_per_cm2": {"Ti": 5.44, "Yb": 1.81}, "method": "Learned potentials made this structure. NEP89 quenched the two films, and PET-MAD relaxed them, and then, with every mass set to 25 u, melted the middle of the stack at 5000 K, held it at 3200 K for 4.5 ps, cooled it to 1400 K in 9 ps and then to 100 K, and relaxed it. r²SCAN in VASP at 420 eV (PAW, Γ point, dipole correction) then relaxed it for up to 12 steps, towards 0.12 eV/Å. Atoms tagged 0 stayed where the potentials put them, and those tagged 2 moved as one body. A threshold shift is the vacuum step of a blank, which is the same stack with a layer of HfO₂, less this stack's. The learned potential is poor for open 4f shells, so it melted Lu in place of Yb, and only the DFT relaxation tells the two apart. There Yb is trivalent, with its 4f electrons held in the core, so their levels are left out of the gap. Our DFT code has no PAW file of Eu, Gd or Yb with 4f in the core, so VASP calculated these cells. The undoped ones are our DFT code's.", "check_against_measurements": "This method missed its check: for six elements, differences between mean shifts were 0.32 V off, where 0.25 was allowed and predicting no change gives 0.44. That supports a large change's direction, and not its size. The other quantities are unchecked. Measured with Ti alone, in other stacks: about +0.25 V for 1 nm of its oxide (Maeng et al., Applied Physics Letters 96, 082905, 2010). No measured shift was compared for Yb.", "limits": "There is no silicon channel, gate metal or fixed charge, and the layer was put at the interface by hand. The potentials have no explicit long-range electrostatics. PET-MAD's energies favour large dipoles more than r²SCAN's do, so it probably exaggerates differences between layers. The slab's free faces can set its gap. The melt's height is fixed by an assumed volume for each oxide, which the added thickness mostly repeats.", "note": "This is one small glass. Its step scatters from glass to glass by 0.6 to 1.2 V, depending on the layer, so only the mean of many is a prediction. A state's shares are of its weight inside VASP's PAW spheres, and another division would give other shares.", "zero_of_the_shifts": "The blank only adds HfO₂ to HfO₂, which should shift nothing, yet its vacuum step lies 0.26 ± 0.05 V from that of the stack with no layer, for an unknown cause. So the zero of these shifts is unsure by about that much, and those from the blank were mostly more negative than the measured ones. This layer's mean shift is negative from the blank and positive from the stack with no layer, so the calculation doesn't show which way it moves a threshold.", "threshold_shift_of_all_cells_V": {"mean": -0.087, "standard_error": 0.07, "cells": 126, "mean_from_the_stack_with_no_layer": 0.182}, "r2SCAN": {"vacuum_step_hafnia_less_silica_eV": -0.255, "slab_gap_eV": 3.268, "highest_filled_state_shares": {"O": 0.94, "Si": 0.0, "Hf": 0.06, "Yb": 0.0, "Ti": 0.0}, "lowest_empty_state_shares": {"O": 0.11, "Si": 0.0, "Hf": 0.05, "Yb": 0.0, "Ti": 0.84}, "threshold_shift_V": -1.363, "largest_force_left_eV_per_angstrom": 0.089, "dopants": {"Ti": {"effective_coordination_number": 4.7, "oxygen_bond_angstrom": 1.911, "share_of_its_oxygens_on_Si": 0.08, "share_of_its_oxygens_on_Hf": 0.88}, "Yb": {"effective_coordination_number": 5.74, "oxygen_bond_angstrom": 2.255, "share_of_its_oxygens_on_Si": 0.6, "share_of_its_oxygens_on_Hf": 0.4}}, "Si_O_Si_bridges": 43, "oxygens_on_one_Si": 9, "O_O_bonds": 0}, "structure_from_the_learned_potentials": {"cell_angstrom": [10.5, 10.5, 29.0], "elements": "O O O O Si O Si O O O O O Si O O Si Si Si O Si Si O O O Si O Si O O Si O O O Si O O O O O Si Si O O Si O O O O O Si Si O O O O O O Si Si O Si O O O Si Si O O Si O O Si O O Hf Hf O O O O O O O O O Hf Hf O Hf O Hf Hf Hf Hf O O Hf O Hf O O O O O O O O Hf Hf O Hf Hf Hf O O O Hf O O O O O O Hf O Hf O O O O O O Hf Hf O O O Hf O O O O Hf Hf O O Yb Yb O O Ti O Ti O Ti O O Ti O O O Ti Ti O O O O", "tags": "10110000110111101011100100001110110111110001000101110100000011100101001011211212112221121211122221221211121222221122222121121111121221211112221211111111111111111111111", "positions_angstrom": [[3.564, 8.128, 10.234], [8.443, 6.073, 7.824], [6.155, 10.392, 12.121], [7.584, 3.828, 19.262], [9.724, 2.888, 8.305], [2.887, 0.908, 8.009], [4.263, 3.494, 6.977], [10.034, 6.24, 5.814], [0.931, 8.993, 10.11], [8.897, 3.41, 12.064], [4.219, 4.968, 6.31], [9.56, 2.096, 14.313], [3.479, 1.798, 9.253], [5.268, 6.019, 10.027], [6.164, 6.453, 14.85], [7.697, 0.242, 5.835], [2.258, 1.233, 11.816], [8.454, 5.959, 6.19], [6.958, 1.938, 10.857], [2.016, 5.845, 11.989], [7.449, 9.688, 12.827], [3.634, 6.554, 8.172], [2.22, 6.694, 6.008], [7.481, 4.43, 10.076], [1.938, 1.7, 6.923], [7.77, 4.581, 5.6], [6.352, 8.117, 6.094], [4.83, 7.526, 5.95], [9.216, 6.527, 10.435], [6.09, 0.596, 10.668], [4.991, 7.317, 17.617], [3.028, 2.708, 6.221], [8.926, 8.869, 9.027], [8.901, 5.511, 9.288], [8.655, 2.882, 7.118], [9.116, 2.147, 9.609], [3.074, 4.95, 12.821], [2.768, 10.151, 11.688], [2.286, 1.928, 10.334], [8.229, 2.904, 10.755], [7.491, 9.409, 8.478], [9.236, 10.458, 5.391], [0.541, 7.594, 7.909], [2.3, 8.762, 11.023], [6.641, 9.567, 5.362], [3.904, 3.24, 8.57], [10.012, 4.357, 8.94], [6.677, 9.937, 9.73], [6.643, 8.289, 7.677], [3.771, 6.585, 9.74], [4.072, 3.632, 12.8], [0.771, 1.056, 12.365], [7.672, 0.173, 7.469], [1.827, 7.565, 12.094], [0.144, 10.117, 7.676], [0.609, 8.67, 5.507], [5.844, 3.1, 6.806], [0.024, 8.908, 8.757], [0.727, 7.261, 6.308], [7.322, 1.73, 5.282], [7.067, 6.618, 13.523], [0.537, 5.464, 12.462], [2.581, 5.73, 10.452], [1.306, 0.767, 5.751], [0.179, 10.134, 6.046], [6.048, 4.98, 10.975], [0.671, 2.4, 7.724], [6.068, 1.474, 15.637], [3.73, 6.478, 6.575], [7.495, 7.1, 5.548], [4.692, 1.046, 10.009], [7.357, 3.101, 6.189], [5.064, 5.383, 19.962], [9.869, 1.912, 20.088], [7.298, 7.075, 23.289], [0.789, 3.309, 19.334], [6.51, 5.745, 12.284], [8.446, 1.826, 23.717], [8.441, 7.994, 16.404], [8.772, 3.577, 21.904], [8.797, 10.499, 18.858], [10.071, 8.684, 20.017], [3.195, 5.322, 23.715], [0.798, 3.573, 21.711], [0.759, 8.825, 23.67], [3.528, 0.251, 19.673], [0.361, 0.067, 19.259], [8.447, 8.824, 23.717], [5.622, 3.468, 19.318], [6.046, 3.578, 21.705], [5.48, 4.616, 15.8], [10.079, 0.16, 13.666], [3.185, 8.285, 17.706], [7.298, 3.576, 23.291], [3.201, 8.829, 23.714], [6.005, 8.827, 23.658], [4.637, 8.828, 22.184], [9.706, 3.713, 17.935], [9.889, 8.826, 22.195], [3.2, 1.826, 23.713], [0.981, 3.48, 15.364], [3.517, 3.576, 21.896], [10.022, 6.855, 17.995], [0.422, 6.076, 15.629], [4.072, 10.327, 17.75], [3.522, 7.076, 21.904], [8.635, 1.598, 16.532], [4.637, 1.828, 22.184], [7.301, 0.074, 23.291], [0.756, 1.827, 23.672], [9.889, 1.827, 22.196], [2.051, 3.574, 23.294], [8.495, 2.022, 18.514], [2.053, 9.39, 19.136], [8.77, 7.079, 21.899], [6.001, 5.326, 23.661], [2.051, 7.076, 23.295], [6.048, 7.074, 21.703], [0.8, 7.078, 21.71], [2.474, 6.827, 18.798], [3.521, 0.078, 21.897], [6.858, 9.026, 18.047], [4.965, 3.656, 14.105], [2.056, 0.075, 23.296], [1.964, 1.511, 19.716], [5.8, 7.222, 19.527], [0.425, 1.572, 17.824], [6.554, 1.559, 18.456], [4.577, 1.901, 20.092], [0.753, 5.33, 23.663], [8.643, 6.234, 13.605], [8.443, 5.328, 23.714], [4.634, 5.325, 22.186], [5.922, 0.152, 17.102], [6.005, 1.828, 23.658], [4.615, 8.841, 20.036], [1.862, 4.251, 17.984], [8.552, 5.383, 18.262], [7.028, 5.616, 17.047], [8.774, 0.076, 21.905], [0.799, 0.075, 21.715], [6.048, 0.075, 21.704], [0.728, 7.01, 19.601], [9.885, 5.329, 22.19], [3.495, 5.239, 15.828], [5.089, 3.67, 17.472], [9.882, 7.426, 12.32], [9.694, 4.285, 13.859], [0.76, 0.489, 15.275], [10.354, 8.631, 14.26], [8.773, 8.668, 18.271], [10.39, 9.273, 17.446], [0.143, 7.919, 15.996], [3.244, 2.219, 12.671], [7.656, 2.001, 14.998], [7.593, 3.793, 14.931], [6.985, 8.183, 13.138], [6.604, 7.72, 16.438], [7.78, 7.039, 19.285], [10.341, 5.221, 20.025], [7.943, 0.204, 14.008], [1.808, 4.902, 16.273], [0.111, 1.931, 16.02], [5.039, 3.803, 11.44], [8.938, 9.5, 12.121], [5.859, 9.131, 15.702], [1.962, 8.127, 16.222]]}, "structure_after_r2SCAN": {"cell_angstrom": [10.5, 10.5, 29.0], "elements": "O O O O Si O Si O O O O O Si O O Si Si Si O Si Si O O O Si O Si O O Si O O O Si O O O O O Si Si O O Si O O O O O Si Si O O O O O O Si Si O Si O O O Si Si O O Si O O Si O O Hf Hf O O O O O O O O O Hf Hf O Hf O Hf Hf Hf Hf O O Hf O Hf O O O O O O O O Hf Hf O Hf Hf Hf O O O Hf O O O O O O Hf O Hf O O O O O O Hf Hf O O O Hf O O O O Hf Hf O O Yb Yb O O Ti O Ti O Ti O O Ti O O O Ti Ti O O O O", "tags": "10110000110111101011100100001110110111110001000101110100000011100101001011211212112221121211122221221211121222221122222121121111121221211112221211111111111111111111111", "positions_angstrom": [[3.564, 8.112, 10.24], [8.443, 6.073, 7.824], [6.128, 10.35, 12.112], [7.526, 3.719, 19.172], [9.724, 2.888, 8.305], [2.887, 0.908, 8.009], [4.263, 3.494, 6.977], [10.034, 6.24, 5.814], [0.939, 8.987, 10.102], [8.903, 3.434, 12.025], [4.219, 4.968, 6.31], [9.507, 2.065, 14.242], [3.47, 1.8, 9.259], [5.247, 5.989, 10.018], [6.128, 6.394, 14.788], [7.697, 0.242, 5.835], [2.226, 1.22, 11.805], [8.454, 5.959, 6.19], [6.966, 1.909, 10.872], [2.003, 5.835, 11.985], [7.432, 9.636, 12.792], [3.634, 6.554, 8.172], [2.22, 6.694, 6.008], [7.458, 4.395, 10.04], [1.938, 1.7, 6.923], [7.77, 4.581, 5.6], [6.352, 8.117, 6.094], [4.83, 7.526, 5.95], [9.183, 6.514, 10.442], [6.073, 0.581, 10.673], [4.944, 7.205, 17.543], [3.028, 2.708, 6.221], [8.925, 8.862, 9.015], [8.888, 5.501, 9.29], [8.655, 2.882, 7.118], [9.113, 2.135, 9.596], [3.084, 4.951, 12.799], [2.76, 10.147, 11.677], [2.263, 1.92, 10.323], [8.22, 2.887, 10.738], [7.491, 9.409, 8.478], [9.236, 10.458, 5.391], [0.541, 7.594, 7.909], [2.301, 8.75, 11.027], [6.641, 9.567, 5.362], [3.904, 3.24, 8.57], [10.012, 4.357, 8.94], [6.664, 9.94, 9.717], [6.643, 8.289, 7.677], [3.755, 6.568, 9.741], [4.051, 3.61, 12.778], [0.734, 1.015, 12.333], [7.672, 0.173, 7.469], [1.816, 7.552, 12.087], [0.144, 10.117, 7.676], [0.609, 8.67, 5.507], [5.844, 3.1, 6.806], [0.024, 8.908, 8.757], [0.727, 7.261, 6.308], [7.322, 1.73, 5.282], [7.055, 6.555, 13.482], [0.525, 5.458, 12.464], [2.552, 5.72, 10.438], [1.306, 0.767, 5.751], [0.179, 10.134, 6.046], [6.022, 4.93, 10.945], [0.671, 2.4, 7.724], [6.013, 1.404, 15.574], [3.73, 6.478, 6.575], [7.495, 7.1, 5.548], [4.683, 1.053, 10.014], [7.357, 3.101, 6.189], [4.99, 5.242, 19.873], [9.797, 1.8, 19.999], [7.228, 6.942, 23.176], [0.733, 3.17, 19.261], [6.506, 5.678, 12.249], [8.376, 1.692, 23.604], [8.387, 7.953, 16.321], [8.702, 3.443, 21.791], [8.754, 10.401, 18.748], [9.997, 8.568, 19.925], [3.126, 5.188, 23.602], [0.728, 3.439, 21.598], [0.689, 8.691, 23.557], [3.443, 0.127, 19.604], [0.299, -0.054, 19.184], [8.377, 8.69, 23.604], [5.577, 3.329, 19.257], [5.977, 3.444, 21.592], [5.476, 4.558, 15.765], [10.038, 0.139, 13.636], [3.144, 8.198, 17.635], [7.228, 3.442, 23.178], [3.132, 8.696, 23.601], [5.936, 8.693, 23.546], [4.568, 8.694, 22.071], [9.645, 3.604, 17.839], [9.82, 8.692, 22.082], [3.131, 1.692, 23.6], [0.902, 3.466, 15.298], [3.448, 3.442, 21.783], [9.939, 6.762, 17.905], [0.447, 6.041, 15.578], [4.024, 10.221, 17.694], [3.452, 6.943, 21.791], [8.586, 1.519, 16.463], [4.567, 1.694, 22.071], [7.231, -0.059, 23.178], [0.687, 1.694, 23.559], [9.819, 1.693, 22.083], [1.981, 3.441, 23.181], [8.436, 1.924, 18.441], [1.985, 9.261, 19.062], [8.7, 6.945, 21.786], [5.931, 5.193, 23.548], [1.981, 6.942, 23.182], [5.978, 6.941, 21.59], [0.73, 6.945, 21.597], [2.349, 6.7, 18.596], [3.451, -0.055, 21.784], [6.793, 8.967, 17.955], [4.964, 3.609, 14.065], [1.986, -0.058, 23.183], [1.886, 1.383, 19.634], [5.718, 7.068, 19.458], [0.352, 1.472, 17.772], [6.504, 1.446, 18.386], [4.501, 1.766, 19.984], [0.684, 5.196, 23.55], [8.629, 6.175, 13.59], [8.374, 5.195, 23.601], [4.565, 5.192, 22.073], [5.848, 0.067, 17.026], [5.935, 1.695, 23.545], [4.517, 8.678, 19.927], [1.826, 4.096, 17.933], [8.509, 5.27, 18.217], [7.019, 5.538, 16.972], [8.704, -0.058, 21.792], [0.73, -0.059, 21.602], [5.979, -0.059, 21.592], [0.652, 6.91, 19.495], [9.815, 5.195, 22.077], [3.485, 5.163, 15.798], [5.096, 3.592, 17.409], [9.858, 7.404, 12.337], [9.686, 4.246, 13.852], [0.701, 0.46, 15.23], [10.319, 8.614, 14.193], [8.696, 8.57, 18.185], [10.364, 9.176, 17.386], [0.146, 7.884, 15.938], [3.188, 2.216, 12.668], [7.594, 1.947, 14.936], [7.545, 3.749, 14.901], [7.002, 8.113, 13.062], [6.542, 7.652, 16.383], [7.683, 6.939, 19.186], [10.256, 5.119, 19.912], [7.919, 0.125, 13.995], [1.793, 4.843, 16.251], [0.048, 1.911, 15.989], [5.005, 3.756, 11.404], [8.916, 9.489, 12.068], [5.783, 9.064, 15.621], [1.964, 8.155, 16.116]]}, "run_times": ["melt and quench of 2 cells with the learned potential PET-MAD, 64 runs (167 atoms): 2,597 to 5,814 s each on 4 vCPUs (AMD EPYC, Intel Xeon).", "r²SCAN relaxation in VASP, 128 runs (167 atoms): 1,083 to 16,173 s each on 16 vCPUs (AMD EPYC, Intel Xeon).", "HSE06 single point in VASP, 4 runs (167 atoms): 1,856 to 2,210 s each on 16 vCPUs (AMD EPYC, Intel Xeon)."]}